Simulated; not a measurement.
{"formula": "TlAsS2", "space_group": "P2_1/c", "property": "relaxed structure and ground state", "method": {"name": "optB88-vdW", "program": "VASP 6.6.1", "in_general": "The crystal is relaxed with density functional theory in VASP, a plane-wave PAW code, using optB88-vdW, a nonlocal van der Waals functional, with spin. DFT starts from a learned potential's guess (PET-MAD or PET-OMat) where that lies near the starting structure, and from the starting structure too where the guess goes far. A few collinear magnetic orders are tried wherever a moment survives, and the relaxation keeps the starting symmetry unless such an order lowers it. All this is at 0 K, for perfectly ordered crystals, without zero-point energy, spin–orbit coupling or a Hubbard U. VASP gives the energies, forces and stresses, and our own optimiser moves the atoms and the cell, with the stress corrected for the finite cutoff.", "caveats": ["Spin–orbit coupling, which is left out, may narrow this gap. In our tests on 202 insulators with thallium, pooled over methods from PBE and r²SCAN to hybrids and G₀W₀, it took 0.15 eV off the gap in the median, and up to 1.0."]}, "structure": {"cell": {"a": 6.158, "b": 11.508, "c": 12.477, "beta": 104.89}, "sites": [["Tl", "4e", 0.1626, 0.1829, 0.0575], ["Tl", "4e", 0.2717, 0.5611, 0.8991], ["As", "4e", 0.2268, 0.665, 0.1932], ["As", "4e", 0.4552, 0.0901, 0.8608], ["S", "4e", 0.1922, 0.5621, 0.65], ["S", "4e", 0.2627, 0.0401, 0.6773], ["S", "4e", 0.2843, 0.6805, 0.375], ["S", "4e", 0.4139, 0.2084, 0.3317]], "relaxed_in": "optB88-vdW", "starting_structure": "a measured one from the Crystallography Open Database", "before_relaxation": {"space_group": "P2_1/c", "cell": {"a": 6.114, "b": 11.313, "c": 12.296, "beta": 104.21}, "sites": [["Tl", "4e", 0.1628, 0.1879, 0.0523], ["Tl", "4e", 0.2644, 0.5557, 0.8989], ["As", "4e", 0.227, 0.6649, 0.1948], ["As", "4e", 0.466, 0.0863, 0.8647], ["S", "4e", 0.188, 0.557, 0.651], ["S", "4e", 0.271, 0.039, 0.683], ["S", "4e", 0.285, 0.689, 0.378], ["S", "4e", 0.425, 0.212, 0.333]]}}, "values": {"volume_Å3_per_atom": 26.7, "density_g_per_cm3": 5.34, "formation_energy_eV_per_atom": -0.319, "band_gap_eV": 1.55, "least_direct_gap_eV": 1.57, "magnetic_order": "none"}, "measured": ["Measured at an unlisted temperature: a = 6.114 Å, b = 11.313 Å, c = 12.296 Å and β = 104.21° (Balić-Žunić et al., Neues Jahrbuch für Mineralogie, Abhandlungen 168, 213, 1995; COD 9011731). The relaxed volume is 3.6% larger. In the measured cell, the relaxed fractional coordinates put every atom within 0.11 Å of its measured place."], "notes_on_the_results": {"notes": ["Relaxed TlAsS₂: space group P2_1/c, 32 atoms in the primitive cell, 26.70 Å³ per atom, 5.34 g/cm³", "Neighbours: Tl1 has 6 S at 3.03 to 3.51 Å [1 more S at 3.76 Å]. Tl2 has 5 S at 2.99 to 3.39 Å and 1 Tl at 3.55 Å [1 more S at 3.68 Å]. As1 and As2 have 3 S at 2.21 to 2.38 Å [AsS₃ trigonal pyramid]. S1 and S3 have 1 As at 2.21 to 2.23 Å and 3 Tl at 2.99 to 3.29 Å. S2 has 2 As at 2.36 and 2.38 Å (101° apart) and 3 Tl (1 at 3.19, 1 at 3.25 and 1 at 3.51 Å). S4 has 2 As at 2.35 and 2.37 Å (99° apart) and 2 Tl at 3.39 Å. The shortest Tl–As distance is 3.56 Å.", "DFT ends in this structure both from the starting structure and from a learned potential's guess.", "Formation energy: −0.319 eV per atom, from hcp Tl (space group P6_3/mmc), grey As (space group R-3m) and orthorhombic S₈ (space group Fddd).", "Magnetism: no moments survive from a start with parallel spins.", "Band gap (optB88-vdW): 1.55 eV, indirect, from a point near k = (0.44, 0, −0.25) to Γ. The least direct gap is 1.57 eV, at the zone-boundary point k = (0.5, 0, 0). Spin–orbit coupling, which is left out, may narrow this gap. In our tests on 202 insulators with thallium, pooled over methods from PBE and r²SCAN to hybrids and G₀W₀, it took 0.15 eV off the gap in the median, and up to 1.0. Here k is in the reciprocal axes of the conventional cell."]}, "run_times": {"this_calculation": ["The learned potential PET-MAD, first guess at the structure, which DFT may not use (32 atoms): 12 s on 4 vCPUs (Intel Xeon).", "VASP, optB88-vdW single point, 2 runs (32 atoms, 6 k-points, spin-polarised, light settings): 3.5 to 3.6 min each on 32 vCPUs (AMD EPYC).", "The learned potential PET-OMat, finite-difference Hessian to precondition DFT's relaxation, 3 runs (32 atoms): 12 to 16 s each on 4 vCPUs (Intel Xeon), summing to 40 s.", "VASP, optB88-vdW relaxation, 3 runs (32 atoms): from 8.4 min (6 k-points, 5 steps) to 12 min (24 k-points, 3 steps) on 32 vCPUs, summing to 29 min.", "VASP, optB88-vdW single point with band energies (32 atoms, 12 k-points, bands at 104 k-points): 21 min on 32 vCPUs (AMD EPYC).", "Together these used 30 vCPU-hours."]}}